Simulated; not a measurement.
{"formula": "Ir2AgZn9", "space_group": "P4/mmm", "property": "electric field gradients and quadrupole couplings", "method": {"name": "r²SCAN", "program": "dft", "known_error": "In our tests on 74 crystals, 83 quadrupole couplings of various elements lay typically 10% from the measured ones, and within 25% four times in five, though small ones can be far off."}, "notes": ["Spin–orbit coupling is left out, which can move the gradients at and beside Ir. In our tests it moved some heavy elements' by next to nothing, and Bi's in Bi₂Se₃ by over half."], "caution": "Some of these results are doubtful; see the notes after them.", "structure": {"cell": {"a": 3.83, "c": 11.438}, "sites": [["Ir", "2g", 0, 0, 0.3398], ["Ag", "1a", 0, 0, 0], ["Zn", "1c", 0.5, 0.5, 0], ["Zn", "2e", 0, 0.5, 0.5], ["Zn", "2h", 0.5, 0.5, 0.3362], ["Zn", "4i", 0, 0.5, 0.1765]], "relaxed_in": "r²SCAN", "starting_structure": "a calculated one from the Alexandria database"}, "values": {"sites": null}, "ground_state": {"method": "r²SCAN", "program": "dft", "energy_above_hull_meV_per_atom": 51, "magnetic_order": "none"}, "notes_on_the_results": {"notes": ["The gradients are for atoms at rest. Vzz is the tensor's principal value of largest size, in 10²¹ V/m², and η its asymmetry. C_Q is the size of eQVzz/h, for ¹⁹¹Ir, which has spin 3/2 and Q = +816 mb (Stone, IAEA, INDC(NDS)-0833, 2021). A site's number counts its element's sites in the structure's order. None is given as a value, since a gradient at Ir didn't settle.", "The gradient at Ir didn't settle, since its Vzz of about −1.87 changes by 0.55 on a coarser mesh of k-points.", "Vzz at other sites: Ag +2.88, Zn1 −1.50, Zn2 +6.18, Zn3 +6.23, Zn4 +2.78.", "At another element's site that isn't called unsure, a coarser mesh of k-points may change the gradient by up to a quarter, or by 0.04 × 10²¹ V/m² where it is small."]}, "run_times": {"this_property": ["r²SCAN single point with electric field gradients (12 atoms, 1,152 k-points, 800 eV cutoff): 52 s on 16 vCPUs (AMD EPYC).", "r²SCAN single point with electric field gradients (12 atoms, 486 k-points, 800 eV cutoff): 1.8 min on 4 vCPUs (AMD EPYC).", "Together these used 21 vCPU-minutes."]}}